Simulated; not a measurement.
{"formula": "Sr2Ag2SeSF2", "space_group": "P4mm", "property": "lattice thermal conductivity", "of": {"temperature_K": 600}, "method": {"name": "the phonons' Boltzmann equation by relaxation times, with three-phonon and isotope scattering, and wave-like tunnelling between branches, on forces from r²SCAN", "program": "The DFT code and phono3py 4.13, with our own scripts for the force constants", "known_error": "In our tests near 300 K, some in PBEsol, crystals that were too anharmonic for this method or had imaginary modes came out at 0.3 to 4 times the measured value."}, "notes": ["Se and S are ordered here on sites with like surroundings, over which a real sample may mix them at random. The conductivity is the ordered model's. Scattering by disorder is left out, so the disordered alloy's may be several times lower, above all where it mixes unlike masses.", "Wavevectors q are in the reciprocal axes of the conventional cell.", "The remaining notes are on the crystal's structure and ground state.", "r²SCAN puts Cu's and Ag's filled d levels too high, so such a compound's gap is typically 0.6 to 1.1 eV too narrow, and can close."], "caution": "Some of these results are doubtful; see the notes after them.", "structure": {"cell": {"a": 4.113, "c": 9.226}, "sites": [["Ag", "2c", 0.5, 0, 0], ["Sr", "1a", 0, 0, 0.3355], ["Sr", "1b", 0.5, 0.5, 0.6381], ["Se", "1a", 0, 0, 0.7975], ["S", "1b", 0.5, 0.5, 0.1881], ["F", "2c", 0.5, 0, 0.4876]], "relaxed_in": "r²SCAN", "starting_structure": "a calculated one from the Open Quantum Materials Database"}, "values": {"conductivity_W_per_m_K": null}, "ground_state": {"method": "r²SCAN", "program": "dft", "energy_above_hull_meV_per_atom": 1, "magnetic_order": "none"}, "notes_on_the_results": {"notes": ["The conductivity isn't settled, since the fitted force constants give imaginary phonons, among them one of 5i cm⁻¹ at M (in the Brillouin zone of P4mm), moving the atoms mostly perpendicular to c, with 100% of its kinetic energy on Ag, which may be the fit's error or a real instability.", "With the imaginary modes simply left out, phono3py gives 0.63 W/(m K) at 600 K, as a mean over directions, with principal values from 0.26 to 0.82. That is by relaxation times and tunnelling, and without four-phonon scattering. It may be far off, and counts as no value. In our test in DFT, five real crystals with modes of up to 110i cm⁻¹ came out at 0.3 to 1.9 times their measured conductivities.", "Its harmonic spectrum, by frozen waves, leaves it unsettled whether any mode is imaginary. The lowest came out at 6i cm⁻¹ at q = (1/2, 1/2, 1/4)."]}, "run_times": {"this_property": ["Drawing of randomly displaced supercells: 1 s on 4 vCPUs (AMD EPYC).", "r²SCAN single point, 130 runs: from 11 s (24 atoms, 12 k-points) to 34 s (32 atoms, 12 k-points) on 4 vCPUs (AMD EPYC), summing to 47 min.", "r²SCAN single point, 14 runs: from 10 s (40 atoms, 12 k-points) to 24 s (40 atoms, 3×3×3 k-mesh) on 16 vCPUs (AMD EPYC), summing to 3.2 min.", "r²SCAN DFPT permittivity and Born charges with their ground state (8 atoms, 100 k-points, further k-points of its own for the field's response): 50 s on 4 vCPUs (AMD EPYC).", "phono3py, harmonic phonons, after a fit of force constants to given forces (8 atoms, 1,183 q-points): 27 s on 16 vCPUs (AMD EPYC).", "phono3py, phonon Boltzmann transport by relaxation times with three-phonon scattering, after a fit of force constants to given forces (8 atoms, 1,183 q-points): 78 s on 16 vCPUs (AMD EPYC).", "Together these used 4.5 vCPU-hours."]}}